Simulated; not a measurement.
{"formula": "AcRh2Sn", "space_group": "R-3m", "property": "Mössbauer parameters", "of": {"nucleus": "119Sn"}, "method": {"name": "r²SCAN", "program": "dft", "known_error": "In our tests its isomer shifts missed 27 measured ones by 0.12 mm/s on average, and its splittings were typically a quarter off, and too large for tin(II)."}, "notes": ["The parameters are for atoms at rest. Velocities are for the γ ray of 23.87 keV. The splitting has the sign of eQVzz, for the excited level's tabulated quadrupole moment Q of −132 mb (Stone, IAEA, INDC(NDS)-0833, 2021).", "The isomer shift is against CaSnO₃ or SnO₂, from the density at the nucleus by a straight line that is fitted to the measured shifts of 27 sites. How well it ranks similar crystals hasn't been tested.", "Spin–orbit coupling is left out, which can move the gradients at and beside Sn. In our tests it moved some heavy elements' by next to nothing, and Bi's in Bi₂Se₃ by over half."], "structure": {"cell": {"a": 4.54, "c": 15.426}, "sites": [["Ac", "3a", 0, 0, 0], ["Rh", "6c", 0, 0, 0.2024], ["Sn", "3b", 0, 0, 0.5]], "relaxed_in": "r²SCAN", "starting_structure": "a calculated one from the Alexandria database"}, "values": {"sites": {"Sn": {"isomer_shift_mm_per_s": 1.59, "quadrupole_splitting_mm_per_s": -1.3, "Vzz_1e21_V_per_m2": 15.7, "asymmetry": 0, "Vzz_axis": "along c"}}}, "ground_state": {"method": "r²SCAN", "program": "dft", "energy_above_hull_meV_per_atom": 0, "magnetic_order": "none"}, "notes_on_the_results": {"notes": ["By Löwdin's projections, Sn's valence shell holds 1.25 s and 2.71 p electrons, of which the p orbital along the axis of Vzz holds 0.88 electrons, and the two across it 0.91 each on average. These counts move charge from anions to cations, so they compare only between sites with like neighbours, and to about 0.03 electron. In our tests an imbalance of under 0.2 electron followed the gradient poorly. In a few test crystals an s electron was worth about +3.6 mm/s of shift, and a p electron −0.4."]}, "run_times": {"this_property": ["r²SCAN single point with electric field gradients, 2 runs (4 atoms): 17 s (5,324 k-points) and 35 s (12,800 k-points) on 16 vCPUs (Intel Xeon).", "r²SCAN single point (4 atoms, 2,560 k-points): 45 s on 4 vCPUs (Intel Xeon).", "Together these used 17 vCPU-minutes."]}}